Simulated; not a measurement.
{"formula": "GaAlS3", "space_group": "Cc", "property": "surface energy and band edges", "of": {"face": "(1 1 0)", "terminations": ["S, with Ga at 0.63 Å beneath it as cut", "S, with S at 0.95 Å and Al at 1.19 Å beneath it as cut"]}, "method": {"name": "r²SCAN on a slab, with HSE06 for the band edges that are marked so", "program": "dft", "known_error": "We haven't tested such a face's values against measurement."}, "notes": ["The cut breaks 2.4 Al–S (2.30 Å) and 2.4 Ga–S (2.20 Å) bonds per nm², for the two new faces together.", "The slab's two sides differ, so its energy and stress are their means, and any pair of numbers is in the order of the terminations.", "The slab is bare and stoichiometric. A learned potential (PET-OMat) chose its cut and starting positions, from which r²SCAN relaxed it, with its middle held. A reconstruction may have been missed.", "The remaining notes are on the crystal's structure and ground state.", "The gap in r²SCAN is typically 20 to 30% too narrow, by our tests."], "caution": "Some of these results are doubtful; see the notes after them.", "structure": {"cell": {"a": 11.277, "b": 6.476, "c": 7.04, "beta": 121.31}, "sites": [["Ga", "4a", 0, 0.0996, 0], ["Al", "4a", 0.1583, 0.4325, 0.4885], ["S", "4a", 0.127, 0.09, 0.3844], ["S", "4a", 0.2933, 0.4208, 0.8701], ["S", "4a", 0.4588, 0.0887, 0.3562]], "relaxed_in": "r²SCAN", "starting_structure": "a calculated one, made by putting other elements into a structure from the Materials Project or the Crystallography Open Database and relaxing it with the learned potential PET-OMat", "slab": {"atoms": 40, "thickness_A": 21.5, "surface_cell": {"a": 6.5, "b": 7.04, "gamma": 116.8}}}, "values": {"mean_surface_energy_J_per_m2": 0.56, "ionisation_energy_eV": null, "electron_affinity_eV": null, "mean_tensile_surface_stress_averaged_over_directions_N_per_m": 0.2, "outer_atoms_move_out_from_slab_middle_A": [{"S": 0.18}, {"S": 0.0}]}, "ground_state": {"method": "r²SCAN", "program": "dft", "energy_above_hull_meV_per_atom": 10, "magnetic_order": "none"}, "notes_on_the_results": {"notes": ["Once relaxed, the slab seems to have an electric field inside, which tilts its levels from one face to the other. So its levels are unreliable, and aren't given as values.", "Relaxing forms new Al–S bonds of 2.25 Å in place of severed ones.", "It moves S atoms by up to 1.6 Å, so the values are of a face that has rearranged, and may no longer end as it was cut.", "The slab has a gap of at most 0.2 eV, because its faces have states of their own or charge passes between them. Moments or a larger reconstruction could widen the gap and lower the energy.", "The remaining notes are on the crystal's structure and ground state.", "The crystal lies 10 meV per atom above another structure of this formula, one built by analogy with a form of GaCrSe₃, in space group Pnma."]}, "run_times": {"this_property": ["The learned potential PET-OMat, first guess at the structure, which DFT may not use (10 atoms): 11 s on 4 vCPUs (AMD EPYC).", "The learned potential PET-OMat, screening and relaxations of candidate slabs, 4 runs (at most 128 atoms): from 75 s (1 face) to 6.6 min (14 faces) on 16 vCPUs, summing to 11 min.", "r²SCAN single point, 16 runs: from 20 s (30 atoms, 12 k-points, cell with vacuum) to 5.3 min (80 atoms, 40 k-points, cell with vacuum) on 16 vCPUs, summing to 18 min.", "r²SCAN single point, 6 runs: from 8 s (10 atoms, 72 k-points) to 51 s (40 atoms, 4 k-points, cell with vacuum) on 4 vCPUs, summing to 2.5 min.", "r²SCAN relaxation in a fixed cell, 7 runs (cell with vacuum): from 18 s (30 atoms, 9 k-points, 7 steps) to 5.0 min (40 atoms, 36 k-points, 7 steps) on 16 vCPUs, summing to 8.3 min.", "r²SCAN single point with band energies, 3 runs (cell with vacuum): from 52 s (60 atoms, 9 k-points, bands at 17 k-points) to 96 s (40 atoms, 72 k-points, bands at 20 k-points) on 16 vCPUs, summing to 3.8 min.", "r²SCAN single point with band energies, 2 runs (10 atoms, bands at 1 k-point): 6 s (48 k-points) and 7 s (36 k-points) on 4 vCPUs (AMD EPYC).", "HSE06 single point with band energies (10 atoms, 48 k-points, bands at 5 k-points): 17 s on 16 vCPUs (AMD EPYC).", "HSE06 single point, 3 runs (cell with vacuum): from 35 s (40 atoms, 4 k-points) to 99 s (30 atoms, 12 k-points) on 16 vCPUs, summing to 3.3 min.", "Together these used 12 vCPU-hours.", "These runs were for 5 cuts of its faces together."]}}